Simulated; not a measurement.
{"formula": "Tm5(BO3)2F9", "space_group": "C2/c", "property": "band gap under pressure", "method": {"name": "r²SCAN, from cells of slightly less and more volume with the shape and atoms relaxed, at 0 K", "program": "our DFT code", "known_error": "In our tests of r²SCAN on nine mostly stiff crystals without moments, the gap's dE/d ln V was on average 1.0 eV from the measured one and its dE/dP 7 meV per GPa, though a soft crystal's error per GPa can be many times that; none of those tests used our PAW files with 4f in the core."}, "notes": ["With 4f held in the core, the band edges are those of the other electrons, and the real crystal may have a 4f level between them.", "The remaining notes are on the crystal's structure and ground state.", "Tm is calculated as trivalent, with its 4f electrons held in the core, so their moment and levels are left out. Its PAW file is pslibrary's, regenerated with an added f projector that was set by agreement with VASP.", "Tm's empty 4f level may really lie below the conduction band, and narrow the gap.", "The gap in r²SCAN is usually too narrow, unless a real 4f level lies inside it."], "structure": {"cell": {"a": 20.098, "b": 5.952, "c": 8.125, "beta": 100.21}, "sites": [["Tm", "4e", 0, 0.1118, 0.25], ["Tm", "8f", 0.1097, 0.3891, 0.9072], ["Tm", "8f", 0.1939, 0.122, 0.3199], ["B", "8f", 0.1113, 0.0965, 0.5633], ["O", "8f", 0.0906, 0.2412, 0.4343], ["O", "8f", 0.0925, 0.1037, 0.718], ["O", "8f", 0.1596, 0.0609, 0.0397], ["F", "4e", 0, 0.4875, 0.25], ["F", "8f", 0.0316, 0.1839, 0.9882], ["F", "8f", 0.1322, 0.4281, 0.1861], ["F", "8f", 0.2107, 0.425, 0.4815], ["F", "8f", 0.2258, 0.2193, 0.7862]], "relaxed_in": "r²SCAN", "starting_structure": "a calculated one from the Materials Project"}, "values": {"gap_slope_with_pressure_meV_per_GPa": 63.9, "gap_slope_with_log_volume_eV": -8.63, "least_direct_gap_slope_with_log_volume_eV": -8.63, "hydrostatic_bulk_modulus_GPa": 135}, "ground_state": {"method": "r²SCAN", "program": "our DFT code", "energy_above_hull_meV_per_atom": 17, "band_gap_eV": 6.94, "magnetic_order_without_4f_moments": "none"}, "notes_on_the_results": {"notes": ["With 2% less and more volume (steps of 0.02 in ln V), and the shape and atoms relaxed, the pressure changes by +2.85 and −2.55 GPa, which is a bulk modulus of 135 GPa. Each 1% of volume changes a by 0.56%, b by 0.21% and c by 0.25%, and the angles too.", "The r²SCAN gap changes by +171 meV when squeezed and by −174 meV when stretched, so dE/d ln V is −8.63 eV and dE/dP is 63.9 meV per GPa.", "The gap stays direct, so the least direct gap has nearly the same slope."]}, "run_times": {"this_property": ["Our DFT code, r²SCAN relaxation in a fixed cell, 7 runs (44 atoms, 100 k-points): from 40 s (4 steps) to 71 s (6 steps) on 16 vCPUs, summing to 6.4 min.", "Our DFT code, r²SCAN single point with band energies, 3 runs (44 atoms, 25 k-points, bands at 30 k-points): 13 to 15 s each on 16 vCPUs (AMD EPYC), summing to 42 s.", "Together these used 1.9 vCPU-hours."]}}